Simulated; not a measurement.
{"formula": "Ga2Ge2O7", "space_group": "P2_1/c", "property": "effective masses", "method": {"name": "r²SCAN without spin–orbit coupling or phonons, as the bare bands' conductivity masses, averaged over each edge's carriers at 300 K", "program": "The DFT code and BoltzTraP2 26.3.1", "known_error": "We have no test on bands as narrow as its holes', whose masses depend strongly on the functional, and whose real carriers often hop as small polarons, while in our tests the electrons' masses of 12 semiconductors were 8% off HSE06's."}, "notes": ["A carrier's mass is the harmonic mean over directions.", "The distance to the next band is the least at one k-point, among the states within 0.1 eV of the edge.", "The remaining notes are on the crystal's structure and ground state.", "The gap in r²SCAN is typically 20 to 30% too narrow, by our tests."], "caution": "The crystal's structure or ground state is in some doubt; see the notes after the results.", "values": {"electron_mass_mₑ": 0.32, "electron_masses_by_direction_mₑ": {"at 19° from the normal to the bc plane": 0.31, "along b": 0.32, "at 19° from c": 0.33}, "electron_density_of_states_mass_mₑ": 0.32, "effective_density_of_conduction_states_at_300_K_per_cm3": 4.4e+18, "conduction_bottom_at": "Γ", "distance_to_the_next_conduction_band_eV": 2.16, "hole_mass_mₑ": 3.3, "hole_masses_by_direction_mₑ": {"at 37° from c": 1.3, "along b": 13, "at 37° from the normal to the bc plane": 15}, "hole_density_of_states_mass_mₑ": 9.6, "effective_density_of_valence_states_at_300_K_per_cm3": 7.5e+20, "valence_top_at": "Γ", "distance_to_the_next_valence_band_eV": 0.0}, "structure": {"cell": {"a": 4.984, "b": 9.688, "c": 5.583, "beta": 103.08}, "sites": [["Ga", "4e", 0.3407, 0.1859, 0.6564], ["Ge", "4e", 0.1577, 0.6033, 0.323], ["O", "2a", 0, 0, 0], ["O", "4e", 0.1005, 0.2186, 0.3253], ["O", "4e", 0.3073, 0.5012, 0.1384], ["O", "4e", 0.42, 0.7096, 0.5006]], "relaxed_in": "r²SCAN", "starting_structure": "a calculated one from the Alexandria database"}, "ground_state": {"method": "r²SCAN", "program": "dft", "energy_above_hull_meV_per_atom": 56, "magnetic_order": "none"}, "notes_on_the_results": {"notes": ["The remaining notes are on the crystal's structure and ground state.", "Another structure of this formula, one built by analogy in space group C2/c, lies 20 meV per atom below the crystal."]}, "run_times": {"this_property": ["r²SCAN single point with band energies, 6 runs (22 atoms, 40 k-points): from 7 s (bands at 72 k-points) to 30 s (bands at 320 k-points) on 16 vCPUs (AMD EPYC), summing to 1.7 min.", "BoltzTraP2, band interpolation and Boltzmann transport (22 atoms, 7 bands, 667 irreducible k-points): 29 s on 4 vCPUs (AMD EPYC).", "Together these used 29 vCPU-minutes."]}}